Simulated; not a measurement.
{"material": "amorphous Si₆₁H₃₉ at 1.882 g/cm³", "family": "covalent amorphous films", "design": {"base": "Si", "second": "H", "second_percent": 39, "third": null, "third_percent": 0, "fourth": null, "fourth_percent": 0, "packing": 89}, "nominal_atomic_percent": {"H": 39.0, "Si": 61.0}, "method": "One cell of this glass, which learned potentials quenched from the melt and DFT then relaxed. One cell's values scatter about the glass's. Springs hindered gas molecules from forming while it was hot, and where there is Si they also hinder any O from bonding to C or H. The density is an input. So fast a quench leaves far more dangling bonds than a real film has, and the composition may really crystallise or unmix. VASP then calculated the cells in r²SCAN+rVV10 at one k-point, without spin. A cell counts as relaxed if no force is over 0.15 eV/Å. A learned potential proposes how the ions follow a strain or a field, and directions in which it slides are pinned. That can leave one cell's modulus a fifth too high. The moduli are Voigt's averages, an upper bound. Neighbours are counted within 0.4 Å of the sum of their covalent radii but not across four-membered rings, and their means are over the atoms other than hydrogen. The mean bond length averages each kind of bond's median, and leaves out bonds to hydrogen. The formation energy is from the elements' crystals and molecules, whose runs had their own cutoff and k-meshes, with no correction. The electrons' responses are plain r²SCAN's. The spectrum is of independent electrons on a finer mesh, with the empty bands raised by HSE06's shift. The index is at 633 nm, from ε∞ in a finite field, with that spectrum's dispersion. A defect's absorption can pull a cell's index below √ε∞.", "check_against_measurements": {"summary": "Against measurements on deposited films, at their measured densities, this method's mean error, and its root-mean-square error in a change, were: Young's modulus 15% high and 31% (9 cases, and 4 with no value); index 31% high and 76% (10 cases, and 7 with no value); dielectric constant κ 4% low and 23% (13 cases, and 1 with no value). Over amorphous materials of all sorts, they were 1% high and 2% for 50 bond lengths, and 1% high and 13% for 53 coordination numbers. The index did no better than predicting no change. No formation energy or thermal conductivity was compared.", "properties": {"Young's modulus": {"bar": "missed, with an error in a change of 31%, against a bar of 22% and 143% for predicting no change", "least_change_taken_as_resolved": "37%"}, "dielectric constant κ": {"bar": "missed, with an error in a change of 23%, against a bar of 15% and 40% for predicting no change", "least_change_taken_as_resolved": "27%"}, "mean bond length": {"bar": "missed, with an error in a change of 2.7% among films, against a bar of 2% and 22% for predicting no change", "least_change_taken_as_resolved": "4%"}, "mean coordination number": {"bar": "missed, with an error in a change of 13% (15% among films), against a bar of 10% and 69% for predicting no change", "least_change_taken_as_resolved": "17%"}}, "failed": {"refractive index": "an error in a change of 76%, against a bar of 3.5% and 18% for predicting no change"}}, "atoms_in_the_cell": {"H": 54, "Si": 84}, "density_g_per_cm3": 1.882, "youngs_modulus_gpa": 62.178, "mean_coordination": 3.976, "mean_bond_length_angstrom": 2.342, "formation_energy_ev_per_atom": 0.179, "pressure_gpa": 1.154, "static_dielectric_constant": 10.203, "refractive_index": 3.249, "bulk_modulus_gpa": 43.383, "shear_modulus_gpa": 24.652, "electronic_dielectric_constant": 8.65, "hse06_gap_between_levels_at_gamma_ev": 1.19, "failures": [], "structure_from_the_learned_potential": {"cubic_cell_side_angstrom": 12.866, "positions_angstrom": {"H": [[9.158, 9.712, 6.594], [8.325, 8.91, 4.388], [10.707, 12.82, 0.128], [3.518, 8.744, 9.628], [10.183, 9.407, 2.469], [9.832, 3.111, 2.599], [12.635, 11.478, 1.224], [2.35, 11.895, 11.536], [11.149, 9.025, 10.089], [2.384, 11.795, 1.289], [6.724, 3.933, 9.441], [12.531, 9.674, 11.859], [12.148, 1.744, 8.666], [9.59, 9.635, 12.21], [0.878, 11.6, 6.305], [11.1, 7.687, 11.729], [3.804, 0.291, 10.163], [1.96, 11.941, 8.413], [10.539, 7.634, 4.653], [5.246, 4.904, 5.104], [8.145, 6.935, 6.775], [11.093, 6.809, 9.102], [0.38, 0.54, 11.197], [0.868, 6.435, 1.798], [4.328, 2.062, 9.665], [11.5, 12.149, 10.829], [9.241, 7.065, 2.331], [1.314, 2.214, 7.083], [8.419, 6.801, 9.555], [0.656, 8.761, 1.892], [2.891, 8.948, 0.756], [1.26, 0.312, 4.825], [11.811, 12.767, 5.471], [6.822, 7.313, 1.976], [5.638, 3.783, 7.125], [6.496, 1.03, 10.2], [8.187, 5.15, 8.069], [11.635, 7.526, 2.412], [2.743, 9.854, 11.548], [12.619, 2.373, 12.614], [4.212, 11.066, 9.406], [6.506, 10.099, 1.96], [3.427, 3.402, 7.973], [4.641, 7.621, 0.793], [12.228, 5.474, 3.42], [10.473, 10.246, 4.708], [6.033, 9.297, 4.119], [0.373, 4.801, 12.727], [10.731, 1.887, 11.396], [8.563, 7.556, 11.972], [12.758, 7.873, 0.499], [2.859, 0.928, 7.018], [3.444, 5.309, 6.793], [7.794, 11.961, 2.349]], "Si": [[9.809, 8.712, 7.49], [6.754, 7.265, 6.372], [6.981, 1.254, 8.577], [9.927, 0.82, 1.05], [6.469, 5.657, 4.722], [10.526, 10.611, 3.272], [9.493, 2.694, 11.176], [3.71, 3.385, 9.432], [4.942, 12.069, 5.246], [1.806, 10.977, 7.29], [0.369, 4.631, 8.676], [1.354, 7.911, 4.676], [6.103, 8.724, 9.289], [2.008, 3.744, 2.832], [12.645, 11.353, 2.715], [6.251, 9.442, 11.524], [10.185, 4.897, 11.399], [0.812, 3.544, 6.648], [10.717, 7.068, 6.022], [11.81, 3.065, 5.309], [5.789, 2.315, 6.938], [5.482, 6.73, 8.333], [8.753, 0.326, 5.013], [3.401, 6.812, 7.399], [11.102, 4.935, 0.673], [11.382, 9.784, 8.834], [2.847, 1.588, 0.142], [2.261, 5.934, 3.784], [10.854, 0.936, 5.956], [3.979, 1.165, 6.066], [10.2, 4.725, 5.839], [9.122, 12.418, 2.854], [6.027, 5.672, 11.831], [0.873, 1.81, 11.782], [1.35, 7.085, 10.895], [0.794, 0.451, 3.423], [0.578, 9.161, 8.051], [5.895, 6.313, 2.575], [2.713, 4.508, 5.524], [11.108, 2.777, 1.618], [1.318, 6.825, 8.484], [2.654, 0.21, 2.032], [3.867, 10.355, 6.395], [0.053, 7.57, 6.493], [5.697, 1.89, 3.323], [3.643, 2.721, 4.309], [7.235, 2.078, 5.117], [3.138, 3.884, 0.745], [3.402, 9.36, 2.087], [8.534, 9.568, 11.155], [5.144, 10.579, 8.357], [5.442, 11.508, 12.252], [9.07, 2.258, 8.913], [1.703, 5.06, 12.078], [7.094, 11.851, 8.154], [1.24, 9.559, 2.995], [8.21, 4.156, 4.809], [5.377, 4.627, 0.938], [7.105, 9.293, 5.154], [7.229, 11.562, 5.844], [8.312, 6.099, 12.162], [5.259, 10.846, 1.645], [7.133, 0.059, 11.447], [8.377, 8.259, 9.239], [3.126, 8.516, 11.044], [4.967, 7.693, 12.212], [10.916, 0.992, 8.274], [12.469, 8.198, 11.956], [12.31, 6.245, 2.145], [8.505, 11.606, 10.047], [6.766, 2.838, 1.469], [8.441, 3.995, 2.57], [3.528, 8.193, 5.515], [5.567, 4.824, 9.729], [4.751, 12.632, 3.011], [9.439, 4.354, 7.988], [11.082, 5.327, 9.308], [9.085, 5.861, 1.465], [12.8, 2.614, 3.204], [8.082, 1.679, 12.761], [10.768, 11.932, 9.549], [3.58, 12.722, 11.557], [1.573, 3.539, 10.359], [4.02, 7.419, 3.311]]}}, "structure_relaxed_by_dft": {"cubic_cell_side_angstrom": 12.866, "positions_angstrom": {"H": [[9.076, 9.701, 6.478], [8.2, 8.946, 4.323], [10.809, 0.097, 0.231], [3.435, 8.803, 9.845], [10.236, 9.467, 2.392], [9.874, 3.152, 2.772], [12.633, 11.611, 1.204], [2.632, 11.973, 11.399], [11.073, 9.027, 9.926], [2.376, 11.774, 1.275], [6.662, 4.003, 9.342], [12.507, 9.614, 11.646], [12.131, 1.775, 8.689], [9.761, 9.425, 12.03], [0.707, 11.282, 6.2], [11.187, 7.555, 11.327], [4.186, 0.429, 10.174], [1.635, 11.768, 8.373], [10.301, 7.585, 4.463], [5.219, 4.845, 5.046], [8.086, 6.917, 6.764], [10.951, 6.853, 9.098], [0.529, 0.496, 11.094], [0.853, 6.533, 1.635], [4.238, 2.144, 9.594], [11.55, 12.014, 10.731], [9.24, 7.143, 2.288], [1.289, 2.323, 7.192], [8.3, 6.746, 9.395], [0.623, 8.85, 1.684], [2.981, 8.721, 0.827], [1.349, 0.312, 4.835], [11.837, 12.802, 5.409], [6.921, 7.308, 2.035], [5.627, 3.795, 7.091], [6.332, 1.529, 10.036], [8.162, 5.113, 8.037], [11.663, 7.521, 2.523], [2.879, 9.949, 11.848], [12.685, 2.254, 12.597], [4.109, 11.053, 9.452], [6.492, 10.035, 2.061], [3.342, 3.536, 7.933], [4.952, 7.696, 0.88], [12.328, 5.406, 3.354], [10.503, 10.253, 4.68], [5.878, 9.376, 4.205], [0.446, 4.685, 0.066], [10.723, 1.757, 11.381], [8.61, 7.46, 11.834], [12.093, 8.089, 0.56], [2.828, 0.946, 7.064], [3.36, 5.365, 6.87], [7.717, 11.993, 2.459]], "Si": [[9.763, 8.683, 7.329], [6.699, 7.254, 6.343], [6.927, 1.317, 8.686], [9.886, 0.9, 1.077], [6.45, 5.617, 4.711], [10.529, 10.654, 3.245], [9.501, 2.593, 11.15], [3.634, 3.478, 9.393], [4.91, 12.102, 5.269], [1.642, 10.775, 7.254], [0.352, 4.809, 8.732], [1.217, 7.964, 4.563], [6.103, 8.768, 9.238], [2.062, 3.768, 2.873], [12.658, 11.412, 2.688], [6.395, 9.439, 11.482], [10.185, 4.807, 11.407], [0.783, 3.656, 6.731], [10.663, 7.081, 5.823], [11.817, 3.11, 5.343], [5.811, 2.317, 6.947], [5.365, 6.801, 8.273], [8.761, 0.323, 5.04], [3.206, 6.885, 7.448], [11.096, 4.945, 0.687], [11.362, 9.726, 8.648], [2.944, 1.557, 0.115], [2.277, 6.005, 3.755], [10.88, 0.955, 5.942], [3.952, 1.196, 6.122], [10.171, 4.749, 5.813], [9.084, 12.444, 2.852], [6.015, 5.66, 11.806], [0.951, 1.77, 11.734], [1.488, 7.102, 11.347], [0.847, 0.481, 3.44], [0.506, 8.832, 7.916], [5.925, 6.345, 2.577], [2.651, 4.615, 5.556], [11.086, 2.825, 1.721], [1.379, 6.915, 8.972], [2.673, 0.194, 1.997], [3.787, 10.4, 6.408], [0.061, 7.159, 6.332], [5.709, 1.9, 3.3], [3.678, 2.784, 4.389], [7.219, 2.051, 5.111], [3.221, 3.814, 0.806], [3.423, 9.322, 2.116], [8.662, 9.491, 11.026], [5.062, 10.628, 8.389], [5.652, 11.489, 12.318], [9.076, 2.238, 8.875], [1.749, 4.971, 12.237], [7.027, 11.899, 8.254], [1.209, 9.565, 2.853], [8.197, 4.121, 4.813], [5.421, 4.643, 0.956], [7.022, 9.321, 5.166], [7.198, 11.589, 5.929], [8.309, 6.033, 12.138], [5.269, 10.791, 1.658], [7.847, 12.232, 12.236], [8.367, 8.217, 9.117], [3.206, 8.606, 11.31], [5.131, 7.741, 12.27], [10.937, 0.977, 8.259], [12.371, 8.17, 11.973], [12.342, 6.267, 2.128], [8.529, 11.599, 10.072], [6.829, 2.847, 1.451], [8.461, 4.056, 2.568], [3.367, 8.25, 5.526], [5.509, 4.89, 9.67], [4.751, 12.617, 3.012], [9.438, 4.349, 7.972], [11.024, 5.377, 9.32], [9.095, 5.924, 1.447], [12.846, 2.66, 3.254], [8.042, 1.625, 12.704], [10.782, 11.856, 9.457], [3.878, 12.784, 11.528], [1.524, 3.601, 10.387], [4.074, 7.445, 3.404]]}}, "run_times": ["melt and quenches on learned NEPs in LAMMPS, and an anneal on PET-MAD-S 1.6, 6 runs (138 to 139 atoms): 3,410 to 5,213 s each on 4 vCPUs (AMD EPYC, Intel Xeon).", "r²SCAN+rVV10 relaxation in VASP, 6 runs (138 to 139 atoms): 374 to 914 s each on 16 vCPUs (AMD EPYC, Intel Xeon).", "r²SCAN response to a field in VASP, 3 runs (138 to 139 atoms): 561 to 1,516 s each on 16 vCPUs (AMD EPYC, Intel Xeon).", "r²SCAN+rVV10 force constants in VASP, 3 runs (138 to 139 atoms): 618 to 719 s each on 16 vCPUs (AMD EPYC).", "r²SCAN+rVV10 elastic constants in VASP, 6 runs (138 to 139 atoms): 786 to 1,465 s each on 16 vCPUs (AMD EPYC, Intel Xeon).", "HSE06 levels in VASP, 4 runs (138 to 139 atoms): 72 to 414 s each on 16 vCPUs (AMD EPYC, Intel Xeon).", "r²SCAN optical spectrum in VASP, 4 runs (138 to 139 atoms): 305 to 407 s each on 16 vCPUs (AMD EPYC, Intel Xeon).", "r²SCAN response to a field in VASP, with no result: 60 s on 16 vCPUs (AMD EPYC)."]}